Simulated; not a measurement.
{"formula": "ZrPt5Sb", "space_group": "P4/mmm", "property": "optical response and colour of a metal", "method": {"name": "r²SCAN", "program": "dft", "known_error": "In our tests on 21 metals, its reflectance near 633 nm missed the measured one by 4 percentage points in the median, but by 19 to 28 in copper, TiN and AuAl₂, and in an earlier test by 38 in VN."}, "notes": ["The spectrum is that of independent particles, without local fields or spin–orbit coupling. The free electrons' damping isn't calculated, but taken as 0.1 eV. The transitions between bands are smeared by 0.1 eV, and their lifetimes, which would smooth peaks and dips, are left out.", "A reflectance is a flat surface's at normal incidence, and the colour is that of its mirror reflection in daylight. They and ε are means over polarisations. The film is free-standing and has that mean ε, and the sunlight is AM1.5G. The sphere is far smaller than the wavelength, and a value for a range is a mean over photon energy.", "The lowest plasmon is taken as the first energy at which ε₁ rises through zero with an ε₂ under 2, or under 5 if that zero is sharp. The strongest peak of energy loss can lie far higher. Over 8 eV ε₁ often grazes zero, so the plasmon can be many eV wide, and another zero could have counted. Its energy hasn't been tested against measurement."], "values": {"unscreened_plasma_energy_of_free_electrons_eV": 3.16, "least_unscreened_plasma_energy_over_polarisations_eV": 3.05, "polarisation_of_plasmon_and_onset": "none, as they are those of the mean ε", "lowest_plasmon_eV": 19.65, "interband_onset_eV": null, "reflectance_percent": {"450 nm": 67, "550 nm": 64, "633 nm": 55, "650 nm": 54}, "permittivity_at_633_nm": {"ε1": 19, "ε2": 30}, "interband_ε2": {"0.5 eV": 76, "0.75 eV": 43, "1 eV": 28, "1.25 eV": 25, "1.5 eV": 28, "2 eV": 32, "3 eV": 16, "5 eV": 9.4}, "colour_CIELAB": {"L*": 83, "a*": -4, "b*": -4, "C*": 5}, "sunlight_absorbed_by_an_opaque_piece_percent": 41, "daylight_through_a_10_nm_film_percent": 10, "width_of_hyperbolic_range_eV": 0.0, "absorption_of_a_small_sphere_in_water_um2_per_um3": {"400 to 700 nm": 8.8, "700 to 1350 nm": 3.9}, "mean_interband_ε2_from_800_to_2500_nm": 36}, "structure": {"cell": {"a": 4.02, "c": 7.676}, "sites": [["Zr", "1a", 0, 0, 0], ["Pt", "1c", 0.5, 0.5, 0], ["Pt", "4i", 0, 0.5, 0.2603], ["Sb", "1d", 0.5, 0.5, 0.5]], "relaxed_in": "r²SCAN", "starting_structure": "a guess, made by putting other elements into another crystal's structure, and relaxing or resizing it with learned potentials"}, "ground_state": {"method": "r²SCAN", "program": "dft", "energy_above_hull_meV_per_atom": 12, "magnetic_order": "none"}, "notes_on_the_results": {"notes": ["The DFT code found the electrons' ground state again for the spectrum, with its own PAW datasets, at the structure that an earlier build had relaxed. The spectrum's ε₁ includes, at each photon energy, the part from the empty bands above those that are summed, and from the atoms' cores where their datasets allow that.", "The free electrons' plasma energy is 3.16 eV (3.2 across c and 3.1 along c). The mean ε₁ first rises through zero at 0.40 eV, but with an ε₂ of 92 that is too damped to count as a plasmon. The lowest zero that is sharp, or has little loss, is the plasmon at 19.65 eV.", "Up to 8 eV, the mean ε₂ of the transitions between bands has a local peak of 43 at 2.2 eV. It is already over 1 at 0.3 eV, the lowest energy that is looked at, so no onset is given. A clear window, in which it stays under 1 just above the plasmon, is looked for only where the plasmon lies under 5 eV.", "At 633 nm, depending on the polarisation, it reflects 52% across c and 62% along c, a contrast of 10 points.", "The absorption of a small sphere of it in water has no strong, clear peak between 0.5 and 5 eV, but rises to 57 μm² per μm³ by 5 eV. The sphere's plasmon needs ε₁ near −3.5 and a small ε₂.", "From 2.19 eV to 2.54 eV, ε₁ is negative for one polarisation and positive for another, and that is the widest of several such stretches. But to count as hyperbolic it has to be larger in size than ε₂ in both, and no such range is 0.05 eV wide. Within that stretch it comes nearest at 2.29 eV, where ε is 8.9 + 37i across c and −13 + 50i along c.", "ε₁ only grazes zero at the plasmon of 19.65 eV, so a small change in ε₁ would remove that crossing. From 19.41 eV, where it turns negative, up to the plasmon, it stays within 0.02 of zero. At energies just above the plasmon it stays under 0.01, and it turns negative again at 19.78 eV. Its widest positive stretch after that is from 22.81 eV to the spectrum's end, at 24.00 eV."]}, "run_times": {"this_property": ["r²SCAN single point with independent-particle optics (7 atoms, 486 k-points, 68 empty bands, k·p interpolation between the k-points): 2.0 min on 16 vCPUs (Intel Xeon)."]}}